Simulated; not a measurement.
{"formula": "K2NaBrF2", "space_group": "P4/mmm", "property": "relaxed structure and formation energy", "method": {"name": "r²SCAN", "program": "dft", "known_error": "On oxides and halides in our tests, it missed measured formation enthalpies by 0.07 eV per atom and volumes by 1% on average. Its competing phases and elements may have used any of our builds. Put on one zero, their energies agreed within 0.13 meV per atom in nine of ten, but about one magnetic run in fifty ended in another state."}, "notes": ["A learned potential took the relaxation's first steps, and DFT finished it. No distortion of lower symmetry was looked for, except any that an order of spins or orbitals brings, so the crystal may be unstable against one.", "The hull is built from a list of measured and predicted phases of these elements, in the same method. Most of those were relaxed by a learned potential and then loosely by DFT, which in a few left the potential's cell as it was.", "The formation energy is relative to bcc K, bcc Na, solid Br₂ and F₂ molecules.", "Our list of phases has no other structure of this formula, so none was compared.", "The gap of a halide in r²SCAN is typically 25 to 35% too narrow, by our tests."], "values": {"formation_energy_eV_per_atom": -2.589, "energy_above_hull_meV_per_atom": 33, "cohesive_energy_eV_per_atom": 3.57, "band_gap_eV": 5.45, "gap_is_direct": false, "least_direct_gap_eV": 5.5, "density_g_per_cm3": 2.86, "volume_Å3_per_atom": 21.22, "magnetic_order": "none", "dimensions_of_bonding": 3, "is_polar": false, "nearest_neighbours_Å": {"Na–F": 2.17, "K–F": 2.7, "Na–Br": 3.39}, "neighbours": {"K": "4 F at 2.70 Å, 2 K at 3.22 and 3.55 Å, 4 Na at 3.46 Å and 4 Br at 3.54 Å [KF₄Br₄ square antiprism]", "Na": "4 F at 2.17 Å and 2 Br at 3.39 Å [NaF₄Br₂ octahedron, uneven bonds]", "Br": "2 Na at 3.39 Å and 8 K at 3.54 Å", "F": "2 Na at 2.17 Å (180° apart) and 4 K at 2.70 Å"}, "lowest_mixture_of_other_formulas": [{"formula": "KBr", "space_group": "Fm-3m", "share_of_atoms": 0.333, "formation_energy_eV_per_atom": -1.988, "structure_is_from": "the Materials Project"}, {"formula": "KF", "space_group": "Fm-3m", "share_of_atoms": 0.333, "formation_energy_eV_per_atom": -2.929, "structure_is_from": "the Materials Project"}, {"formula": "NaF", "space_group": "Fm-3m", "share_of_atoms": 0.333, "formation_energy_eV_per_atom": -2.951, "structure_is_from": "the Materials Project"}], "energy_above_that_mixture_meV_per_atom": 33}, "structure": {"cell": {"a": 4.336, "c": 6.77}, "sites": [["K", "2g", 0, 0, 0.2381], ["Na", "1c", 0.5, 0.5, 0], ["Br", "1d", 0.5, 0.5, 0.5], ["F", "2f", 0, 0.5, 0]], "relaxed_in": "r²SCAN", "before_relaxation": {"source": "a calculated one from the Alexandria database", "space_group": "P4/mmm", "cell": {"a": 4.409, "c": 6.987}, "sites": [["K", "2g", 0, 0, 0.2373], ["Na", "1c", 0.5, 0.5, 0], ["Br", "1d", 0.5, 0.5, 0.5], ["F", "2f", 0, 0.5, 0]]}}, "notes_on_the_results": {"notes": ["Through its 2 Br and 4 F, Na shares corners with 6 Na (Na–F/Br–Na 180°). That count leaves out K.", "No moments survive from a start with parallel spins.", "The band gap is indirect, from X to Γ. The least direct gap lies at Γ."]}, "run_times": {"relaxation_and_ground_state": ["The learned potential PET-MAD, first guess at the structure, which DFT may not use (6 atoms): 11 s on 4 vCPUs (AMD EPYC).", "r²SCAN single point, 2 runs (6 atoms): 11 s (64 k-points, spin-polarised) and 12 s (294 k-points) on 4 vCPUs (Intel Xeon).", "r²SCAN relaxation (6 atoms, 64 k-points, 4 steps): 12 s on 4 vCPUs (Intel Xeon).", "r²SCAN single point with band energies, 2 runs (6 atoms, 64 k-points): 10 s (bands at 18 k-points) and 11 s (bands at 64 k-points) on 4 vCPUs (Intel Xeon).", "Together these used 4.5 vCPU-minutes."]}}